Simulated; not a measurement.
{"formula": "InGeO3", "space_group": "C2/c", "property": "relaxed structure and formation energy", "method": {"name": "r²SCAN", "program": "dft", "known_error": "On oxides and halides in our tests, it missed measured formation enthalpies by 0.07 eV per atom and volumes by 1% on average. Its competing phases and elements may have used any of our builds. Put on one zero, their energies agreed within 0.13 meV per atom in nine of ten, but about one magnetic run in fifty ended in another state."}, "notes": ["A learned potential took the relaxation's first steps, and DFT finished it. No distortion of lower symmetry was looked for, except any that an order of spins or orbitals brings, so the crystal may be unstable against one.", "The hull is built from a list of measured and predicted phases of these elements, in the same method. Most of those were relaxed by a learned potential and then loosely by DFT, which in a few left the potential's cell as it was.", "A label such as In1 counts that element's sites, in the structure's order.", "The formation energy is relative to tetragonal In, diamond Ge and O₂ molecules.", "Our list of phases has no other structure of this formula, so none was compared.", "The gap of an oxide of Zn, Cd, In or tetravalent Sn in r²SCAN is often half the real one."], "structure": {"cell": {"a": 10.461, "b": 9.669, "c": 5.635, "beta": 104.34}, "sites": [["In", "4e", 0, 0.1067, 0.25], ["In", "4e", 0, 0.6884, 0.25], ["Ge", "8f", 0.2173, 0.4111, 0.3027], ["O", "8f", 0.1118, 0.0614, 0.6218], ["O", "8f", 0.1491, 0.491, 0.5289], ["O", "8f", 0.1563, 0.2464, 0.2383]], "relaxed_in": "r²SCAN", "before_relaxation": {"source": "a calculated one from the Open Quantum Materials Database", "space_group": "C2/c", "cell": {"a": 10.436, "b": 9.579, "c": 5.63, "beta": 104.63}, "sites": [["In", "4e", 0, 0.109, 0.25], ["In", "4e", 0, 0.693, 0.25], ["Ge", "8f", 0.2166, 0.4109, 0.2919], ["O", "8f", 0.1101, 0.0659, 0.629], ["O", "8f", 0.1463, 0.4847, 0.5228], ["O", "8f", 0.1591, 0.2424, 0.2197]]}}, "values": {"formation_energy_eV_per_atom": -1.616, "energy_above_hull_meV_per_atom": 134, "cohesive_energy_eV_per_atom": 4.58, "band_gap_eV": 2.19, "gap_is_direct": true, "least_direct_gap_eV": 2.19, "density_g_per_cm3": 5.66, "volume_Å3_per_atom": 13.8, "magnetic_order": "none", "dimensions_of_bonding": 3, "is_polar": false, "nearest_neighbours_Å": {"Ge–O": 1.72, "In–O": 2.13}, "neighbours": {"In1": "6 O (2 at 2.13, 2 at 2.18 and 2 at 2.22 Å) [InO₆ octahedron, angles 75 to 109°]", "In2": "8 O at 2.71 to 2.90 Å", "Ge": "4 O at 1.72 to 1.80 Å [GeO₄ tetrahedron, angles 104 to 120°]", "O1": "1 Ge at 1.75 Å and 3 In (1 at 2.18, 1 at 2.22 and 1 at 2.86 Å)", "O2": "2 Ge at 1.78 and 1.80 Å (134° apart) and 2 In at 2.71 and 2.82 Å", "O3": "1 Ge at 1.72 Å and 2 In at 2.13 and 2.90 Å"}, "shortest_distances_of_other_pairs_Å": {"Ge–Ge": 3.3, "In–Ge": 3.38, "In–In": 3.44}, "lowest_mixture_of_other_formulas": [{"formula": "In2Ge2O7", "space_group": "Fd-3m", "share_of_atoms": 0.825, "formation_energy_eV_per_atom": -1.841, "structure_is_from": "the Materials Project"}, {"formula": "In2O3", "space_group": "Ia-3", "share_of_atoms": 0.125, "formation_energy_eV_per_atom": -1.851, "structure_is_from": "the Materials Project"}, {"formula": "Ge", "share_of_atoms": 0.05}], "energy_above_that_mixture_meV_per_atom": 134}, "notes_on_the_results": {"notes": ["Through its 6 O, In1 shares edges with 5 In, and corners with 6 Ge. Through its 8 O, In2 shares edges with 5 In and 4 Ge, and corners with 4 Ge. Through its 4 O, Ge shares edges with 2 In, and corners with 5 In and 2 Ge (Ge–O–Ge 134°).", "The In₂Ge₂O₇ in the mixture lies 4 meV per atom below a measured form, which is in space group C2/m (COD 8100988).", "No moments survive from a start with parallel spins.", "The band gap is direct, at Γ."]}, "run_times": {"relaxation_and_ground_state": ["The learned potential PET-MAD, first guess at the structure, which DFT may not use (20 atoms): 15 s on 4 vCPUs (Intel Xeon).", "r²SCAN single point (20 atoms, 36 k-points, spin-polarised): 17 s on 4 vCPUs (AMD EPYC).", "r²SCAN relaxation, 2 runs (20 atoms): 12 s (36 k-points, 8 steps) and 13 s (144 k-points, 2 steps) on 16 vCPUs.", "r²SCAN single point with band energies (20 atoms, 36 k-points, bands at 90 k-points): 10 s on 16 vCPUs (AMD EPYC).", "r²SCAN single point with band energies (20 atoms, 36 k-points, bands at 15 k-points): 12 s on 4 vCPUs (AMD EPYC).", "Together these used 12 vCPU-minutes."]}}